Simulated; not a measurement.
{"formula": "EuMn2As2", "space_group": "P-3m1", "property": "Mössbauer parameters", "of": {"nucleus": "151Eu"}, "method": {"name": "r²SCAN", "program": "dft", "known_error": "In our tests its isomer shifts missed 26 measured ones by 1.3 mm/s on average, of a range of 14."}, "notes": ["The parameters are for atoms at rest. Velocities are for the γ ray of 21.54 keV. The coupling is eQVzz, for the ground level's tabulated quadrupole moment Q of +903 mb (Stone, IAEA, INDC(NDS)-0833, 2021).", "The isomer shift is against EuF₃, from the density at the nucleus by a straight line that is fitted to the measured shifts of 26 sites. It spreads the shifts of Eu(II) about half as widely again as they are measured. For Eu(III) it has held only in oxides and a fluoride. Beside Cl and Br, r²SCAN left that ion partly divalent, and its shift 4 mm/s too low. We haven't compared this nucleus's calculated couplings with measured ones.", "Spin–orbit coupling is left out, which can move the gradients at and beside Eu. In our tests it moved some heavy elements' by next to nothing, and Bi's in Bi₂Se₃ by over half.", "The gradients are those of the magnetic state, whose order, uneven filling of the orbitals or slight distortion can give a site a gradient or an asymmetry that the structure's symmetry forbids.", "In a metal, Eu that is really trivalent or of intermediate valence can come out too nearly divalent, with a shift that is several mm/s too low.", "The remaining notes are on the crystal's structure and ground state.", "r²SCAN can make the volume of a compound of divalent Eu 5% too small.", "r²SCAN can give a metal moments that are too large, or that the real one lacks, and can choose the wrong order.", "r²SCAN's large moments on Mn made several metals' volumes over 5% too large in our tests."], "caution": "The crystal's structure or ground state is in some doubt; see the notes after the results.", "values": {"sites": {"Eu": {"isomer_shift_mm_per_s": -10.2, "quadrupole_coupling_mm_per_s": -1.47, "Vzz_1e21_V_per_m2": -1.17, "asymmetry": 0, "Vzz_axis": "along c"}}}, "structure": {"cell": {"a": 4.256, "c": 7.079}, "sites": [["Eu", "1a", 0, 0, 0], ["Mn", "2d", "1/3", "2/3", 0.3804], ["As", "2d", "1/3", "2/3", 0.7361]], "relaxed_in": "r²SCAN", "starting_structure": "a calculated one from the Materials Project"}, "ground_state": {"method": "r²SCAN", "program": "dft", "energy_above_hull_meV_per_atom": 0, "magnetic_order": "ferrimagnetic", "kind_of_order_is_decided_in_this_method": false}, "notes_on_the_results": {"notes": ["No hyperfine field is given, since in our tests at Eu and Gd its contact part was 3 to 8 times the whole measured field.", "The remaining notes are on the crystal's structure and ground state.", "The magnetic order is undecided, since the lowest states are too close to rank with confidence.", "In its magnetic order, a distortion shifts atoms by up to 0.02 Å, which is averaged out in the structure that is given.", "r²SCAN puts europium's filled 4f states too high, which often closes a gap, and then makes its magnetic order unreliable. In that functional the crystal's electrons nearly fill whole bands, so the real one may well be a semiconductor."]}, "run_times": {"this_property": ["r²SCAN single point with electric field gradients, 2 runs (5 atoms, spin-polarised): 57 s (2,025 k-points) and 1.9 min (4,356 k-points) on 16 vCPUs (AMD EPYC)."]}}